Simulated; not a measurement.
{"film": "amorphous Al₃O₃N", "guest": "W", "charge": "+3", "method": "Plane-wave PAW DFT in our DFT code, at Γ, in fixed periodic cells with one added atom of the guest. Many starts were proposed by a learned potential, and r²SCAN found every structure here, with a cutoff of 330 eV, coarse grids and a held total spin. Energies are single points at those structures, with a free spin and the program's search for lower electronic states, in r²SCAN, r²SCAN+rVV10 and PBEsol at 570 eV, and in HSE06 and DD-PBE0 at 510 eV. (The cutoffs are smooth, and the program's warnings quote their upper ends, 10% higher.) Another method may prefer another site, spin or path than r²SCAN's. DD-PBE0 is PBE0 with 1/ε∞ of exact exchange, here 0.31. A full shell with a wide gap was tested for a magnetic state only in r²SCAN. There is no spin–orbit coupling, and no thermal or zero-point term. A cell's highest filled and lowest empty Kohn–Sham levels are given where they lie at the guest, shifted for its images, which can put them outside the gap.", "cells": "The film is modelled by 6 periodic cells, with no surface, which were chosen from 12 for a low energy and a wide gap. First the learned potential PET-MAD-S 1.6 quenched them from the melt at a median rate of about 60 K/ps, with springs to keep hot anions from pairing. r²SCAN, in an earlier build of our DFT code, then aged each by keeping whichever of over 100 local disturbances lowered it, and r²SCAN+rVV10 relaxed it to zero stress. This record uses 2 of them.", "check_against_measurements": "This film and charge haven't been checked. In the method's main check, which it missed, singly charged ions' barriers in SiO₂ and As₂Se₃ were about a quarter too low. Six looser comparisons were from 56% too low to 31% too high, and four disputed or doubtful measurements were missed by factors of 2 to 9.", "known_errors": "Cells' barriers scatter by a median 21% of their mean. A missed chain leaves a barrier too high, and a missed site too low. Searched twice as hard from another seed, 11 barriers under 2.8 eV moved by a mean of 7% (37% at worst). Higher ones are usually too high: 11 moved by a mean of 12% (39% at worst), mostly downwards. The RPA, at r²SCAN's structures, differed from 113 full shells' barriers by a mean of 4%, and VASP's r²SCAN from 14 barriers by 1%. In cells four times as large, 9 barriers at charge +1 moved by a mean of 1.4%, and 3 other saddles weren't found again. Real films have rarer and deeper traps, and other defects, than a few small cells do.", "film_alone": {"atoms_in_a_cell": {"Al": 48, "N": 16, "O": 48}, "density_g_per_cm3": 3.19, "r²SCAN_permittivity_at_Γ_as_a_median_of_three_cells": {"static": 8.93, "optical": 3.19}, "gap_at_Γ_eV": {"r²SCAN": 3.8, "r²SCAN+rVV10": 3.74, "PBEsol": 3.14, "HSE06": 4.7, "DD-PBE0": 5.99}}, "definitions": "A cell's barrier is the highest top on the lowest chain of hops found that takes the guest from its lowest site to a site at least 10 Å away, and counts from the lowest site. The search, in r²SCAN, pulled the guest from the low sites in many directions, ran elastic bands between some of them, converged the saddles that mattered, and relaxed to both sides of each. The other methods were run only at the first site and r²SCAN's one or two highest tops, so they can miss their own highest. It's that atom's own barrier, with no field and no other defect. The charge is the whole cell's, and the barrier has no correction for its images. The film's strain energy is that of its atoms as they stand, with the guest taken away, over the untouched film. Its lasting change compares the last site with the first, each emptied and relaxed. Two of the film's atoms count as bonded up to 0.33 Å over their covalent radii's sum, unless both are Si, Ge, B or P and they share two or more N, O or C neighbours. A bond is listed as broken or made only if their distance also changes by over 0.5 Å, and a metal's contacts with metals, Si or Ge aren't listed.", "this_charge's_mean_energy_over_the_stablest_at_mid-gap_eV": {"r²SCAN": 0.0, "HSE06": 0.0}, "mean_barrier_eV": {"r²SCAN": 5.14, "r²SCAN+rVV10": 5.16, "PBEsol": 5.08, "HSE06": 5.02, "DD-PBE0": 5.0}, "methods_spread_percent_of_r²SCAN's": 3, "methods_agree_on_the_cells'_order": true, "rates": {"about": "log₁₀ of the rate a second of such a move, from each method's mean barrier, with an assumed prefactor of 10¹³ a second, no field, and the film and the charge unchanged. An error of 0.2 eV is 1.5 powers of ten at 400 °C.", "100 °C": {"r²SCAN": -56.4, "r²SCAN+rVV10": -56.7, "PBEsol": -55.6, "HSE06": -54.8, "DD-PBE0": -54.5, "r²SCAN's_slowest_and_fastest_cells": [-61.0, -51.8]}, "400 °C": {"r²SCAN": -25.5, "r²SCAN+rVV10": -25.6, "PBEsol": -25.0, "HSE06": -24.6, "DD-PBE0": -24.4, "r²SCAN's_slowest_and_fastest_cells": [-28.0, -22.9]}}, "by_cell": {"cell 1": {"search": "10 paths that a learned potential proposed, 311 pulls and 18 bands met 243 sites and 52 converged saddles, in 18,136 force calls, of which the last 5,593 gained little or nothing.", "barrier_eV": {"r²SCAN": 5.48, "r²SCAN+rVV10": 5.44, "PBEsol": 5.36, "HSE06": 5.36, "DD-PBE0": 5.37}, "r²SCAN": {"lowest_site": {"film's_bonds_changed": {"broken": {"Al–O": 6, "Al–N": 3}, "made": {"Al–N": 1, "Al–O": 4}}, "neighbours_Å": "O 1.78, N 1.99, O 2.10, N 2.15, O 2.21, Al 2.62", "guest's_Bader_charge_e": 1.54, "cell's_moment_μB": 1.0, "guest's_Hirshfeld_moment_μB": 0.67, "highest_filled_level": {"over_the_film's_valence_edge_eV": 0.89, "share_on_the_guest": 0.55}, "lowest_empty_level": {"over_the_film's_valence_edge_eV": 2.39, "share_on_the_guest": 0.5}, "film's_strain_energy_eV": 9.08, "atoms_within_3.6_Å_of_the_guest_xyz": "O -0.02 -1.71 -0.51; N 1.97 0.24 0.04; O -0.38 1.79 -1.02; N -2.14 0.07 -0.26; O -0.63 1.44 1.55; Al -1.74 1.89 0.21; Al -0.51 -0.92 2.40; Al 2.12 -0.16 1.82; Al 2.41 -1.18 -1.04; Al -2.29 -0.21 -2.10; Al -2.82 -1.36 0.58; O 1.70 -1.07 -2.64; Al 1.00 0.69 -3.18; N 1.26 -1.34 2.90; Al 0.57 -3.33 -0.68; N -0.81 -0.35 -3.39; O 2.28 1.58 -2.22; N -2.03 -1.98 2.16"}, "highest_top": {"distance_from_the_lowest_site_Å": 9.9, "film's_bonds_changed_since_then": {"broken": {"Al–O": 10, "Al–N": 2}, "made": {"Al–O": 9, "Al–N": 4}}, "neighbours_Å": "O 1.98, O 2.02, O 2.02, O 2.23, N 2.46, O 2.47", "guest's_Bader_charge_e": 1.77, "cell's_moment_μB": 3.0, "guest's_Hirshfeld_moment_μB": 2.15, "highest_filled_level": {"over_the_film's_valence_edge_eV": 0.66, "share_on_the_guest": 0.61}, "lowest_empty_level": {"over_the_film's_valence_edge_eV": 2.02, "share_on_the_guest": 0.56}, "film's_strain_energy_eV": 7.11, "atoms_within_3.6_Å_of_the_guest_xyz": "O 1.36 1.07 -0.97; O 0.32 0.42 1.95; O -1.97 -0.36 0.32; O -1.07 0.99 -1.69; N 1.94 -1.39 0.59; O -0.46 -2.33 -0.69; Al -1.56 -2.05 0.69; Al 0.47 0.70 -2.56; Al 2.69 -0.01 -0.53; Al 1.12 -1.35 2.45; Al -2.86 1.18 0.49; Al 1.20 -2.94 -0.24; O 0.17 -1.04 -3.02; Al 1.33 1.89 2.21; Al -2.52 -0.05 -2.05; N -0.66 -2.43 2.24; O -1.89 1.88 2.24; Al -1.17 0.62 3.34"}, "hops": [{"top_eV": 2.85, "top_is": "the highest point of a pull or a band, as no saddle converged", "neighbours_at_the_top_Å": "N 1.88, O 2.03, O 2.12, O 2.35, N 2.52, Al 2.67, O 2.76", "next_site_eV": 1.69, "neighbours_there_Å": "O 1.89, N 1.97, O 2.14, N 2.17, O 2.31, O 2.60, Al 2.69", "guest_moves_Å": 2.1, "film's_largest_move_Å": 0.8}, {"top_eV": 5.1, "top_is": "the highest point of a pull or a band, as no saddle converged", "neighbours_at_the_top_Å": "N 1.77, O 1.96, O 2.10, O 2.44, Al 2.75, N 2.83, O 2.88, Al 2.94", "next_site_eV": 0.6, "neighbours_there_Å": "N 1.83, O 1.89, N 2.06, O 2.12, Al 2.53, O 2.68", "guest_moves_Å": 2.4, "film's_largest_move_Å": 1.4}, {"top_eV": 2.93, "neighbours_at_the_top_Å": "N 1.84, N 1.98, O 2.05, Al 2.42, N 2.76, N 2.82", "next_site_eV": 1.72, "neighbours_there_Å": "O 1.99, N 1.99, N 2.01, N 2.16, Al 2.42, N 2.90", "guest_moves_Å": 2.0, "film's_largest_move_Å": 1.7, "lesser_sites_passed": 2}, {"top_eV": 4.38, "neighbours_at_the_top_Å": "N 1.99, O 2.12, N 2.14, O 2.23, Al 2.44, N 2.53, O 2.54", "next_site_eV": 1.68, "neighbours_there_Å": "N 1.84, O 1.93, O 2.15, N 2.17, Al 2.62, O 2.73", "guest_moves_Å": 3.5, "film's_largest_move_Å": 1.6, "lesser_sites_passed": 2}, {"top_eV": 3.71, "top_is": "the highest point of a pull or a band, as no saddle converged", "neighbours_at_the_top_Å": "O 1.96, N 2.00, O 2.04, O 2.18, N 2.79", "next_site_eV": 2.28, "neighbours_there_Å": "N 1.86, O 1.98, O 2.07, O 2.21", "guest_moves_Å": 1.8, "film's_largest_move_Å": 1.7, "lesser_sites_passed": 2}, {"top_eV": 5.48, "neighbours_at_the_top_Å": "O 1.98, O 2.02, O 2.02, O 2.23, N 2.46, O 2.47", "next_site_eV": 4.95, "neighbours_there_Å": "O 1.95, N 2.05, O 2.06, O 2.21, O 2.29, N 2.42, Al 2.44, Al 2.46", "guest_moves_Å": 5.3, "film's_largest_move_Å": 1.7, "lesser_sites_passed": 7}], "film's_bonds_changed_at_the_end": {"broken": {"Al–N": 3, "Al–O": 10}, "made": {"Al–O": 9, "Al–N": 4}}}}, "cell 2": {"search": "9 paths that a learned potential proposed, 347 pulls and 19 bands met 248 sites and 42 converged saddles, in 18,335 force calls, of which the last 4,509 gained little or nothing.", "barrier_eV": {"r²SCAN": 4.8, "r²SCAN+rVV10": 4.88, "PBEsol": 4.81, "HSE06": 4.67, "DD-PBE0": 4.62}, "r²SCAN": {"lowest_site": {"film's_bonds_changed": {"broken": {"Al–O": 7, "Al–N": 1}, "made": {"Al–O": 6}}, "neighbours_Å": "O 2.01, O 2.05, N 2.09, O 2.28, O 2.43, O 2.68", "guest's_Bader_charge_e": 1.85, "cell's_moment_μB": 3.0, "guest's_Hirshfeld_moment_μB": 2.26, "highest_filled_level": {"over_the_film's_valence_edge_eV": 0.94, "share_on_the_guest": 0.6}, "film's_strain_energy_eV": 6.43, "atoms_within_3.6_Å_of_the_guest_xyz": "O -1.80 0.89 0.15; O 1.51 0.10 1.39; N 0.63 -1.99 0.06; O 0.03 2.27 0.21; O -1.38 -0.73 -1.86; O 1.68 1.27 -1.66; Al 0.38 2.32 -1.57; Al 1.43 -1.71 1.76; Al -3.02 -0.28 -0.26; O -0.16 -1.31 2.75; Al 1.90 -2.18 -1.32; N -2.53 -1.97 0.37; Al -1.76 2.64 0.78; Al 1.57 1.52 2.44; Al -1.79 -1.88 2.15; Al -1.77 -2.49 -1.51; O -0.79 1.91 -2.79; O 0.91 -1.92 -2.80; Al -1.03 0.22 -3.38"}, "highest_top": {"distance_from_the_lowest_site_Å": 3.5, "film's_bonds_changed_since_then": {"broken": {"Al–N": 1, "Al–O": 9}, "made": {"Al–O": 9, "Al–N": 1}}, "neighbours_Å": "O 1.89, O 1.95, O 2.35, N 2.40, O 2.41, Al 2.46, O 2.76", "guest's_Bader_charge_e": 1.69, "cell's_moment_μB": 3.0, "guest's_Hirshfeld_moment_μB": 2.07, "highest_filled_level": {"over_the_film's_valence_edge_eV": 0.3, "share_on_the_guest": 0.54}, "lowest_empty_level": {"over_the_film's_valence_edge_eV": 2.03, "share_on_the_guest": 0.46}, "film's_strain_energy_eV": 8.41, "atoms_within_3.6_Å_of_the_guest_xyz": "O 0.25 -1.10 1.51; O 0.45 1.89 -0.01; O -1.47 -0.15 -1.83; N -2.10 0.05 1.16; O 1.14 -0.54 -2.06; Al -2.21 -1.00 -0.37; O 2.49 0.50 1.07; Al 2.01 -1.08 1.65; Al -1.29 -0.85 2.68; Al 1.45 -2.39 -1.33; O 2.35 -2.02 0.20; Al 0.66 2.64 -1.58; Al -0.34 -1.19 -3.03; Al 1.17 2.81 1.37; O 2.13 1.83 -2.08; O -2.32 -2.73 -0.33"}, "hops": [{"top_eV": 2.0, "top_is": "the highest point of a pull or a band, as no saddle converged", "neighbours_at_the_top_Å": "O 1.98, O 2.06, O 2.11, O 2.11, O 2.12", "next_site_eV": 1.35, "neighbours_there_Å": "O 1.99, O 2.04, O 2.12, O 2.16, O 2.19, O 2.26", "guest_moves_Å": 2.2, "film's_largest_move_Å": 1.4, "lesser_sites_passed": 2}, {"top_eV": 4.8, "neighbours_at_the_top_Å": "O 1.89, O 1.95, O 2.35, N 2.40, O 2.41, Al 2.46, O 2.76", "next_site_eV": 2.59, "neighbours_there_Å": "O 2.04, O 2.08, O 2.11, O 2.12, O 2.15, N 2.36", "guest_moves_Å": 3.1, "film's_largest_move_Å": 1.1, "lesser_sites_passed": 2}, {"top_eV": 3.24, "neighbours_at_the_top_Å": "O 1.99, O 2.06, O 2.07, N 2.19, O 2.51, O 2.54, O 2.59", "next_site_eV": 1.81, "neighbours_there_Å": "O 1.98, O 2.03, O 2.13, O 2.17, O 2.19, O 2.25", "guest_moves_Å": 0.8, "film's_largest_move_Å": 1.1, "lesser_sites_passed": 2}, {"top_eV": 3.54, "neighbours_at_the_top_Å": "O 1.94, O 1.97, N 2.04, O 2.56, O 2.61, O 2.61, Al 2.85", "next_site_eV": 1.21, "neighbours_there_Å": "O 2.02, O 2.03, O 2.07, N 2.14, O 2.20, O 2.73", "guest_moves_Å": 2.4, "film's_largest_move_Å": 1.4, "lesser_sites_passed": 1}, {"top_eV": 2.92, "neighbours_at_the_top_Å": "N 1.98, O 1.99, O 2.02, N 2.35, Al 2.58, O 2.65", "next_site_eV": 1.03, "neighbours_there_Å": "O 2.02, O 2.03, O 2.08, N 2.13, O 2.19, O 2.73", "guest_moves_Å": 0.0, "film's_largest_move_Å": 0.6, "lesser_sites_passed": 3}, {"top_eV": 4.63, "neighbours_at_the_top_Å": "O 1.96, O 1.98, O 1.98, O 2.00", "next_site_eV": 4.03, "neighbours_there_Å": "O 1.98, O 2.01, O 2.03, O 2.03, N 2.21", "guest_moves_Å": 4.8, "film's_largest_move_Å": 1.3, "lesser_sites_passed": 4}], "film's_bonds_changed_at_the_end": {"broken": {"Al–O": 11}, "made": {"Al–O": 8, "Al–N": 2}}, "lasting_change_in_the_film_eV": 0.3}}}, "doubts": ["Some of these results are doubtful; see the notes after them."], "notes_on_the_results": {"doubts": ["At the highest top in cell 1, the state in r²SCAN, r²SCAN+rVV10, PBEsol, HSE06 and DD-PBE0 has a moment of about 3 μB, but the structure was found with 1."]}, "run_times": ["further relaxations at one charge, in r²SCAN at the searches' cutoff, in our DFT code, 2 runs (113 atoms): 119 to 134 s each on one H100.", "a stretch of the search for hops, in r²SCAN at the searches' cutoff, in our DFT code, 4 runs (113 atoms): 678 to 2,690 s each on one H100.", "searches for saddles and their ends with a learned potential, and not DFT, 4 runs (113 atoms): 643 to 719 s each on one shared H100.", "saddles from proposed paths, in r²SCAN at the searches' cutoff, in our DFT code, 2 runs (113 atoms): 469 to 477 s each on one H100.", "bands that could complete a lower chain, in r²SCAN at the searches' cutoff, in our DFT code, 2 runs (113 atoms): 75 to 78 s each on one H100.", "single points in r²SCAN, with the search for lower states, in our DFT code, 8 runs (112 to 113 atoms): 71 to 678 s each on 8 vCPUs (AMD EPYC 9755).", "single points in r²SCAN, then r²SCAN+rVV10, then PBEsol, with the search for lower states, in our DFT code, 5 runs (113 atoms): 156 to 303 s each on 8 vCPUs (AMD EPYC 9755).", "single points in HSE06, then DD-PBE0, with the search for lower states, in our DFT code, 5 runs (113 atoms): 31 to 43 s each on one H100.", "relaxations of the film with the guest taken out, in r²SCAN at the searches' cutoff, in our DFT code, 2 runs (112 atoms): 184 to 293 s each on 4 vCPUs (AMD EPYC 9755)."]}